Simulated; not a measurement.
{"formula": "PdSnF6", "space_group": "P-31c", "property": "refractive index and optical absorption", "method": {"name": "r²SCAN by independent particles, moved to HSE06's gap, without excitons, local fields, phonons or spin–orbit coupling", "program": "dft", "known_error": "We have no test on magnets, and in our tests on 54 other crystals with direct gaps over 1.2 eV, it missed the refractive index measured below the gap by 3% on average."}, "notes": ["In a magnet one shift for all transitions is crude, and those within an ion's own shell, which colour many such crystals, are missing.", "Spin–orbit coupling, which is left out, may change the gap and this spectrum.", "The onsets share the error of HSE06's gap. In our one test on a magnet of a 4d or 5d metal HSE06's gap was about 2 eV wider than the measured one, and in 44 magnetic insulators of 3d metals it missed by 0.7 eV on average.", "Coordinates of k are in the reciprocal axes of the conventional cell.", "The remaining notes are on the crystal's structure and ground state.", "r²SCAN can choose the wrong magnetic order, or give one to a crystal that really has none."], "caution": "The crystal's structure or ground state is in some doubt; see the notes after the results.", "structure": {"cell": {"a": 5.083, "c": 9.83}, "sites": [["Pd", "2c", "1/3", "2/3", 0.25], ["Sn", "2b", 0, 0, 0], ["F", "12i", -0.0005, 0.3159, 0.1173]], "relaxed_in": "r²SCAN", "starting_structure": "a calculated one from the Alexandria database"}, "values": {"refractive_index_at_long_wavelengths": 1.57, "electronic_permittivity": 2.46, "refractive_index_at_589_nm": 1.59, "refractive_index_at_589_nm_by_polarisation": {"across c": 1.57, "along c": 1.61}, "birefringence_at_long_wavelengths": 0.027, "birefringence_at_589_nm": 0.033, "abbe_number": 42, "onset_of_direct_absorption_at_1_per_μm_eV": 4.26, "onset_above_band_gap_eV": 0.08, "onset_of_direct_absorption_at_10_per_μm_eV": 4.35, "direct_absorption_at_589_nm_per_μm": 0, "efficiency_of_an_ideal_solar_cell_0.5_μm_thick_by_direct_absorption_percent": 0.0}, "ground_state": {"method": "r²SCAN", "program": "dft", "energy_above_hull_meV_per_atom": 6, "magnetic_order": "antiferromagnetic"}, "notes_on_the_results": {"notes": ["Every transition is moved up by 1.77 eV, which makes the least direct gap 4.21 eV, as in HSE06. That is also its band gap, to within 0.02 eV.", "The transition across r²SCAN's least direct gap, at a point near k = (0.33, 0.33, 0.25), is forbidden or nearly so: its Kane energy 2|p|²/m is under 0.01 eV. No transition at that point up to 3.0 eV higher has a mean Kane energy of 1 eV.", "The polarisations' onsets lie close together: their spread, from where one reaches 1 per μm to where all do, is 0.01 eV.", "Up to 11 eV, the mean ε₂, smoothed, has peaks of 0.64 at 4.4 eV, 0.23 at 5.2 eV, 2.5 at 7.2 eV and 1.3 at 9.4 eV.", "The remaining notes are on the crystal's structure and ground state.", "The crystal lies 6 meV per atom above another structure of this formula, one built by analogy with a form of NiSnF₆, in space group R-3.", "Without a U, the gap in r²SCAN of a compound with moments on an open d shell can be several times too narrow."]}, "run_times": {"this_property": ["HSE06 single point with band energies (16 atoms, 48 k-points, bands at 5 k-points, spin-polarised): 91 s on 16 vCPUs (AMD EPYC).", "r²SCAN single point with independent-particle optics, 2 runs (16 atoms, 256 k-points, spin-polarised): 34 s (1 k-point for the optics, 34 empty bands) and 6.2 min (58 empty bands) on 16 vCPUs (AMD EPYC).", "Together these used 2.2 vCPU-hours."]}}